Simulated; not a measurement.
{"material": "amorphous Si₀.₆Be₀.₄O₁.₆ on 4H-SiC", "family": "amorphous insulators on GaN and silicon carbide", "design": {"channel": "4H-SiC", "host": "Si", "guest": "Be", "share": 0.4, "nitrogen": 0}, "what": "one cell of amorphous Si₀.₆Be₀.₄O₁.₆", "formula": "Be19O77Si29", "method": "Quenched from the melt with the learned potential PET-MAD, which also gave the vibrations, and relaxed with its cell in r²SCAN (our DFT code). The gap with vibrations is from one snapshot, so its difference from the gap at rest is noisy. A gap is at Γ. It passes over one filled level for every 20 anions, and up to as many empty ones that are spread over fewer than ten atoms. The optical permittivity is from r²SCAN in VASP.", "check_against_measurements": {"summary": "Barriers for holes were compared with 18 photoemission values from three groups, mostly of simple oxides on GaN. A change of insulator within one group's values was 0.63 eV off, against 1.03 eV for predicting no change, but among the metal oxides alone it was hardly better than predicting no change. Barriers for electrons failed the same check (1.6 eV off, no better than no change), and oxynitrides, the interface's own dipole and the other properties are unchecked.", "properties": {"barrier for holes": {"bar": "missed, with an error in a change of 0.63 eV, where 0.5 was allowed and predicting no change gives 1.03", "least_change_taken_as_resolved": "0.65 eV"}}, "failed": {"barrier for electrons": "an error in a change of 1.63 eV, against a bar of 0.50 and 1.60 for predicting no change"}}, "known_limit": "Against 12 measured cases on GaN and SiC, ten of this method's conduction edges were within about 0.8 eV, as often high as low. MgO's was about 3 eV too low, and that of an oxide of Al and Ti 1.5 eV too high. So a change in the barrier for electrons between insulators was no better than predicting none.", "caveats": ["By our own rule, a cell is partly crystallised if its cations' strongest Bragg peak is over half a perfect crystal's. Glassy ones have 0.15 to 0.4 of it, and some lie between.", "The hybrid's gaps of these glasses can miss those of real films by about 2 eV either way. Silica's is 9.9 eV against a measured 8.9 (Afanas'ev and Stesmans, 2000), and MgO's barriers on GaN are 2.3 eV for holes and 0.1 for electrons, against a measured 1.2 and 2.8 (Supardan and colleagues, 2019)."], "quench_ps": 13.8, "partly_crystallised": false, "density_g_cm3": 2.287, "optical_permittivity_zz": 2.242, "gap_ev": {"r2scan": 5.749, "hse06": 6.872, "dielectric_dependent_pbe0": 9.65, "dielectric_dependent_pbe0_with_vibrations": 9.309}, "cations": {"Be": {"anions_around": 3.579, "median_bond_angstrom": 1.609}, "Si": {"anions_around": 4.069, "median_bond_angstrom": 1.621}}, "largest_force_left_ev_angstrom": 0.038, "structure_from_learned_potential": {"lattice_angstrom": [[11.76, 0.0, 0.0], [0.0, 11.76, 0.0], [0.0, 0.0, 11.76]], "sites_fractional": [["Be", 0.3834, 0.9654, 0.0329], ["O", 0.5779, 0.4966, 0.4358], ["O", 0.7126, 0.3493, 0.0469], ["O", 0.1075, 0.6685, 0.4622], ["Si", 0.2603, 0.5078, 0.7277], ["O", 0.5179, 0.9708, 0.2846], ["O", 0.9482, 0.6219, 0.6064], ["Be", 0.8887, 0.6072, 0.9085], ["O", 0.5812, 0.6522, 0.6161], ["Si", 0.1212, 0.1043, 0.5784], ["Si", 0.7355, 0.7963, 0.8402], ["O", 0.7581, 0.5123, 0.5766], ["O", 0.2916, 0.3745, 0.6982], ["Be", 0.6267, 0.5366, 0.5705], ["O", 0.515, 0.4183, 0.1201], ["Si", 0.268, 0.0786, 0.1523], ["O", 0.3012, 0.2057, 0.8455], ["O", 0.4341, 0.8758, 0.9492], ["O", 0.3329, 0.3482, 0.0179], ["O", 0.75, 0.1516, 0.9389], ["O", 0.7377, 0.6208, 0.329], ["Si", 0.2531, 0.4492, 0.3428], ["O", 0.3036, 0.928, 0.3423], ["Si", 0.5492, 0.8128, 0.9975], ["O", 0.9706, 0.28, 0.7748], ["Be", 0.7857, 0.2629, 0.99], ["O", 0.9339, 0.5472, 0.0185], ["O", 0.9646, 0.8439, 0.1168], ["Si", 0.2478, 0.2556, 0.9628], ["O", 0.2197, 0.5727, 0.2906], ["Be", 0.0449, 0.1268, 0.2484], ["Si", 0.6278, 0.5423, 0.314], ["O", 0.8899, 0.801, 0.3268], ["Be", 0.113, 0.6337, 0.3426], ["Si", 0.7619, 0.7566, 0.3623], ["O", 0.5151, 0.606, 0.2677], ["Si", 0.1235, 0.8035, 0.7982], ["Si", 0.868, 0.5291, 0.6638], ["O", 0.6761, 0.4227, 0.2566], ["O", 0.6765, 0.817, 0.271], ["Si", 0.747, 0.1877, 0.5081], ["Si", 0.0107, 0.3734, 0.3018], ["Si", 0.3805, 0.415, 0.1254], ["O", 0.1011, 0.7689, 0.6676], ["O", 0.0278, 0.656, 0.2363], ["Be", 0.0241, 0.5684, 0.1233], ["O", 0.0758, 0.0289, 0.6874], ["Be", 0.8292, 0.4162, 0.4945], ["O", 0.5099, 0.4595, 0.6179], ["Si", 0.625, 0.3373, 0.1478], ["O", 0.9187, 0.4022, 0.6051], ["O", 0.8051, 0.1042, 0.4135], ["O", 0.3075, 0.6951, 0.9532], ["O", 0.8593, 0.5394, 0.7975], ["O", 0.0054, 0.4358, 0.1754], ["O", 0.3666, 0.1222, 0.2538], ["Si", 0.9999, 0.792, 0.2428], ["O", 0.4407, 0.2004, 0.6642], ["Be", 0.9363, 0.4211, 0.0578], ["O", 0.519, 0.7099, 0.0815], ["O", 0.7066, 0.9318, 0.8632], ["O", 0.1506, 0.593, 0.0704], ["Be", 0.2413, 0.6183, 0.1663], ["O", 0.8492, 0.7489, 0.9157], ["Be", 0.3303, 0.8051, 0.8944], ["O", 0.1591, 0.0662, 0.2431], ["Si", 0.3148, 0.239, 0.7109], ["Be", 0.7801, 0.3447, 0.3243], ["O", 0.127, 0.405, 0.3752], ["O", 0.7417, 0.3163, 0.4552], ["O", 0.3446, 0.4631, 0.4461], ["O", 0.6029, 0.9095, 0.0813], ["O", 0.0159, 0.2407, 0.2882], ["O", 0.0433, 0.117, 0.9017], ["O", 0.3566, 0.5526, 0.121], ["O", 0.2819, 0.9403, 0.119], ["O", 0.1345, 0.0316, 0.4668], ["O", 0.3624, 0.5958, 0.7119], ["O", 0.0317, 0.2108, 0.5641], ["O", 0.7901, 0.2441, 0.2406], ["O", 0.7245, 0.0283, 0.2158], ["Si", 0.4689, 0.4229, 0.4923], ["Si", 0.0131, 0.2529, 0.9015], ["O", 0.5674, 0.2196, 0.1831], ["Si", 0.1959, 0.6197, 0.9406], ["Si", 0.4047, 0.0203, 0.3457], ["Si", 0.9385, 0.2692, 0.6437], ["O", 0.234, 0.1667, 0.6278], ["O", 0.6237, 0.1405, 0.5444], ["O", 0.8753, 0.0402, 0.7863], ["Si", 0.082, 0.6526, 0.5933], ["Si", 0.6301, 0.9309, 0.2151], ["O", 0.245, 0.8595, 0.8172], ["O", 0.6214, 0.7468, 0.9027], ["O", 0.0942, 0.6933, 0.8789], ["O", 0.3228, 0.7354, 0.2004], ["O", 0.154, 0.5473, 0.6485], ["O", 0.4065, 0.0886, 0.0606], ["O", 0.1196, 0.8521, 0.2826], ["O", 0.4787, 0.2901, 0.4634], ["O", 0.2108, 0.1677, 0.063], ["Be", 0.6819, 0.7397, 0.6045], ["Be", 0.1681, 0.974, 0.3538], ["O", 0.871, 0.9704, 0.9976], ["O", 0.9183, 0.3023, 0.9908], ["Si", 0.4912, 0.1744, 0.5388], ["O", 0.9309, 0.0575, 0.2183], ["Be", 0.9265, 0.8445, 0.9755], ["O", 0.8206, 0.2016, 0.6231], ["Be", 0.4689, 0.1467, 0.1578], ["Be", 0.4781, 0.5872, 0.6631], ["Si", 0.4344, 0.6594, 0.1705], ["Be", 0.2608, 0.8545, 0.2296], ["O", 0.7276, 0.7776, 0.489], ["O", 0.8949, 0.4156, 0.3694], ["O", 0.3166, 0.3761, 0.2422], ["O", 0.1284, 0.318, 0.933], ["O", 0.7485, 0.7655, 0.712], ["Be", 0.9149, 0.9692, 0.1203], ["O", 0.0273, 0.893, 0.8569], ["Si", 0.009, 0.0231, 0.805], ["O", 0.4271, 0.0731, 0.4696], ["Si", 0.8131, 0.1152, 0.275], ["Si", 0.7926, 0.0324, 0.8976], ["O", 0.2188, 0.5104, 0.8606]]}, "structure_after_r2scan": {"lattice_angstrom": [[11.789, -0.05, 0.007], [-0.05, 11.963, -0.874], [0.007, -0.874, 11.481]], "sites_fractional": [["Be", 0.3734, 0.9122, 0.9694], ["O", 0.5685, 0.5109, 0.4401], ["O", 0.6997, 0.3088, 0.0384], ["O", 0.0944, 0.6726, 0.4829], ["Si", 0.2521, 0.5271, 0.7434], ["O", 0.4945, 0.971, 0.2521], ["O", 0.9701, 0.6345, 0.6609], ["Be", 0.884, 0.589, 0.9281], ["O", 0.5759, 0.6694, 0.6466], ["Si", 0.0995, 0.1451, 0.5392], ["Si", 0.7738, 0.7595, 0.862], ["O", 0.7534, 0.5422, 0.5742], ["O", 0.2899, 0.3959, 0.7317], ["Be", 0.6202, 0.5539, 0.5781], ["O", 0.5058, 0.4007, 0.1174], ["Si", 0.2539, 0.0437, 0.1057], ["O", 0.2742, 0.199, 0.8155], ["O", 0.4706, 0.8146, 0.9342], ["O", 0.3331, 0.3035, 0.0199], ["O", 0.8046, 0.1108, 0.9584], ["O", 0.7193, 0.626, 0.3269], ["Si", 0.243, 0.4675, 0.3478], ["O", 0.2869, 0.9369, 0.317], ["Si", 0.5714, 0.7614, 0.0008], ["O", 0.9866, 0.3384, 0.7742], ["Be", 0.7981, 0.2344, 0.9992], ["O", 0.9285, 0.5427, 0.0355], ["O", 0.98, 0.8348, 0.1399], ["Si", 0.2321, 0.2308, 0.9505], ["O", 0.2123, 0.5846, 0.2972], ["Be", 0.0517, 0.1266, 0.2756], ["Si", 0.6183, 0.5355, 0.3122], ["O", 0.8526, 0.8094, 0.3308], ["Be", 0.1023, 0.6479, 0.3559], ["Si", 0.7357, 0.7626, 0.3808], ["O", 0.5062, 0.5903, 0.2637], ["Si", 0.1676, 0.8363, 0.8195], ["Si", 0.8518, 0.5715, 0.6827], ["O", 0.665, 0.4077, 0.2566], ["O", 0.6347, 0.8286, 0.3221], ["Si", 0.7404, 0.2149, 0.518], ["Si", 0.0101, 0.3781, 0.2988], ["Si", 0.371, 0.3975, 0.1239], ["O", 0.1531, 0.754, 0.6992], ["O", 0.0086, 0.6633, 0.2626], ["Be", 0.0163, 0.576, 0.1424], ["O", 0.0575, 0.052, 0.6209], ["Be", 0.8247, 0.4354, 0.4955], ["O", 0.4983, 0.481, 0.6244], ["Si", 0.6085, 0.3143, 0.1382], ["O", 0.9074, 0.4356, 0.6051], ["O", 0.8075, 0.122, 0.428], ["O", 0.3064, 0.687, 0.9729], ["O", 0.8375, 0.5345, 0.8104], ["O", 0.0087, 0.4436, 0.1814], ["O", 0.3396, 0.1117, 0.2189], ["Si", 0.9776, 0.7982, 0.2713], ["O", 0.425, 0.2276, 0.6517], ["Be", 0.9342, 0.4238, 0.0676], ["O", 0.5256, 0.6571, 0.0625], ["O", 0.7555, 0.8934, 0.89], ["O", 0.1367, 0.6223, 0.0872], ["Be", 0.2404, 0.618, 0.1738], ["O", 0.8843, 0.7256, 0.9351], ["Be", 0.3652, 0.7358, 0.8722], ["O", 0.1291, 0.029, 0.1848], ["Si", 0.2984, 0.2591, 0.7007], ["Be", 0.7733, 0.3361, 0.3239], ["O", 0.1192, 0.4265, 0.3833], ["O", 0.7348, 0.3317, 0.461], ["O", 0.339, 0.4859, 0.4512], ["O", 0.6261, 0.8542, 0.0989], ["O", 0.0334, 0.2487, 0.2636], ["O", 0.0278, 0.149, 0.8426], ["O", 0.3433, 0.5309, 0.1117], ["O", 0.2813, 0.9039, 0.0879], ["O", 0.1143, 0.0913, 0.4026], ["O", 0.3629, 0.6194, 0.7598], ["O", 0.0087, 0.246, 0.5484], ["O", 0.783, 0.2244, 0.2421], ["O", 0.714, 0.014, 0.2398], ["Si", 0.4596, 0.4412, 0.4904], ["Si", 0.0103, 0.2795, 0.8879], ["O", 0.5438, 0.2018, 0.1614], ["Si", 0.1767, 0.6577, 0.9623], ["Si", 0.3853, 0.0327, 0.3165], ["Si", 0.9288, 0.3153, 0.6469], ["O", 0.2149, 0.2053, 0.5958], ["O", 0.613, 0.1705, 0.5389], ["O", 0.9034, 0.9804, 0.7726], ["Si", 0.096, 0.6489, 0.6129], ["Si", 0.621, 0.9176, 0.2319], ["O", 0.2993, 0.8517, 0.8523], ["O", 0.6628, 0.7014, 0.9099], ["O", 0.1045, 0.772, 0.9281], ["O", 0.3398, 0.7254, 0.2031], ["O", 0.1788, 0.5427, 0.6289], ["O", 0.3908, 0.0431, 0.0195], ["O", 0.0785, 0.867, 0.3403], ["O", 0.4692, 0.3079, 0.4527], ["O", 0.1979, 0.1277, 0.0197], ["Be", 0.6887, 0.733, 0.627], ["Be", 0.1499, 0.971, 0.3285], ["O", 0.9517, 0.9497, 0.994], ["O", 0.9119, 0.3094, 0.9862], ["Si", 0.4819, 0.2006, 0.5238], ["O", 0.9325, 0.0536, 0.2384], ["Be", 0.9725, 0.816, 0.0001], ["O", 0.8093, 0.2441, 0.642], ["Be", 0.451, 0.1206, 0.1187], ["Be", 0.4757, 0.6044, 0.6886], ["Si", 0.4372, 0.6332, 0.1583], ["Be", 0.3008, 0.8482, 0.1986], ["O", 0.7225, 0.7791, 0.5182], ["O", 0.8878, 0.4133, 0.365], ["O", 0.3047, 0.3818, 0.2434], ["O", 0.1286, 0.3206, 0.9517], ["O", 0.7831, 0.7134, 0.7226], ["Be", 0.9928, 0.9727, 0.1345], ["O", 0.1191, 0.9568, 0.8069], ["Si", 0.0268, 0.0325, 0.7529], ["O", 0.4152, 0.0983, 0.4434], ["Si", 0.8108, 0.106, 0.2837], ["Si", 0.8528, 0.992, 0.9081], ["O", 0.1634, 0.5562, 0.8531]]}, "run_times": ["r²SCAN and HSE06 on the channel's crystal in our DFT code (8 atoms): 8 s on 16 vCPUs (Intel Xeon).", "melt, quench and vibrations of the glass with PET-MAD, 6 runs (125 atoms): 1,884 to 1,982 s each on 4 vCPUs (AMD EPYC).", "r²SCAN relaxation of the glass in our DFT code, 6 runs (125 atoms): 118 to 364 s each on 16 vCPUs (AMD EPYC).", "levels of the glass in our DFT code, once with HSE06 and twice with dielectric-dependent PBE0, 6 runs (125 atoms): 246 to 397 s each on 16 vCPUs (AMD EPYC, Intel Xeon).", "melt and quench of the insulator on the channel with PET-MAD, 10 runs (297 atoms): 698 to 1,826 s each on 16 vCPUs (AMD EPYC, Intel Xeon).", "r²SCAN relaxation of the stack in our DFT code, 10 runs (393 atoms): 160 to 346 s each on 16 vCPUs (AMD EPYC, Intel Xeon)."]}